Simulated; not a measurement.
{"material": "amorphous MgAl₂O₄", "defect": "Cl in place of O", "method": "These results are calculated by density functional theory, in the hybrid HSE06 unless a key names another functional. The film is modelled by 6 periodic cells, with no surface, which were chosen from 8 for a low energy and a wide gap. First the learned potential PET-MAD-S 1.6 quenched them from the melt at about 60 K/ps, with springs to keep hot anions from pairing. r²SCAN then aged each by keeping whichever of over 100 local disturbances lowered it, and r²SCAN+rVV10 relaxed it to zero stress. Plain r²SCAN then relaxed its atoms once more. Each site is a random O atom of a cell. The film only relaxes about the defect, and isn't melted or annealed with it, so an impurity that was there during growth may be bonded otherwise. Our plane-wave PAW DFT code relaxed each charge at fixed volume and spin, first in r²SCAN (500 eV) from distorted starts and from the neighbouring charges' structures, and then in HSE06 (450 eV) from the best of those, at the k-point (¼, ¼, ¼), with Γ too for the band edges. Spin–orbit coupling and zero-point motion are left out. Charged cells have Kumagai and Oba's correction, and vertical levels that of Gake et al., both in our own code, with the film's dielectric constants from perturbation theory in r²SCAN, at Γ in one to three of its cells.", "known_error": "In our tests, mostly on vacancies, H and main-group guests in oxides and nitrides, a site's thermodynamic level in HSE06 moved by 0.05 eV in VASP at the same structures (root mean square), by 0.2 in a cell four times as large, and by 0.2 with 60% more starts, which moved a mean of six sites by 0.1. Most hardly moved, and a few by 1 eV or more. Those starts moved HSE06's vertical levels by 0.4 eV, and formation energies in both HSE06 and r²SCAN by 0.2, apart from two sites in Si₃N₄. Where we compared them, HSE06's gaps of such cells lay from about 1.5 eV under measured ones (SiO₂ and AlN) to about 1 over (Nb₂O₅), so whether a level near an edge is in a real film's gap isn't settled.", "check_against_measurements": "In HSE06, eleven vertical levels in amorphous oxides were 0.9 eV from measured absorption, photoemission and detrapping energies (root mean square), which misses our bar of 0.6, though an absorption also has the attraction that these leave out. The error in a change was 1.2 eV, against 2.1 for predicting none. HSE06's thermodynamic levels in two silicate glasses failed against redox potentials in melts: under 80% of pairs were in order, and changes were worse than predicting none. A melt compensates each charge and these cells don't, and the errors follow the defect's charge, by about 1 eV for each unit.", "definitions": "A level is the Fermi level at which two relaxed charges are equal in energy, whatever barrier lies between them. A vertical level keeps the atoms of its first charge, and has no attraction between electron and hole. Each method's edges are its own highest filled and lowest empty levels of the same cell with nothing added. They can be tail states, and they and the film's own traps can lie on the miscoordinated atoms that a fast quench leaves. U is the level at which a charge gains an electron less that at which it loses one. It is given only at sites where every carrier is on or beside the defect, so its mean needn't be the difference of the mean levels. A carrier counts as spread if under about half of it lies in a sphere of 15 atoms' volume. So small a cell can't hold a shallow, hydrogen-like state. A state with no unpaired electron is spin-restricted. Each method has its own state of each charge, which is the lowest that it found, except that one with a spread carrier has to be 0.7 eV lower to count, and one with a carrier trapped elsewhere 0.5 eV. Charges that weren't tried can be lower, as the film itself can trap further carriers. A bond is any contact within 0.45 Å of the covalent radii's sum that no third atom bridges at over 80°. Formation energies have the Fermi level at the method's own valence edge, and exchange atoms with Cl₂ molecules and O₂ molecules. They leave out what the glass itself gained, where undoing the defect shows a gain. An atom's spin or share is that in its Voronoi cell.", "charges_tried": ["+1", "0", "−1"], "site": "5 of 6", "place_angstrom": [5.58, 8.85, 9.58], "bonds_of_the_O_that_was_there_in_r2scan": "Al at 1.76, Al at 1.78, Mg at 2.05, Mg at 2.10 Å", "the_host_cells_atoms_by_number_of_bonds_in_r2scan": {"Al": {"4": 20, "5": 8, "6": 2}, "Mg": {"4": 2, "5": 10, "6": 3}, "O": {"2": 1, "3": 31, "4": 27, "5": 1}}, "structure_before_relaxing_made_from_the_r2scan_host": {"lattice_angstrom": [[10.273, 0.013, -0.194], [0.013, 10.474, -0.125], [-0.193, -0.126, 10.671]], "positions_angstrom": {"Al1": [0.0, 4.63, 5.77], "Al2": [-0.74, 8.29, 9.81], "Al3": [2.14, 2.19, 1.51], "Al4": [6.26, 0.18, 3.02], "Al5": [10.37, 5.87, 7.88], "Al6": [6.32, 7.61, 3.11], "Al7": [8.72, 0.2, 7.76], "Al8": [4.37, 4.16, 2.86], "Al9": [6.76, 8.3, 8.39], "Al10": [1.55, 3.83, 8.98], "Al11": [5.76, 2.62, 5.35], "Al12": [2.84, 1.79, 7.32], "Al13": [0.47, 4.34, 3.22], "Al14": [10.03, 9.59, 5.13], "Al15": [5.67, 7.75, 0.19], "Al16": [7.42, 4.69, 3.81], "Al17": [0.39, 2.0, 6.72], "Al18": [4.22, 7.07, 7.0], "Al19": [1.99, 5.23, 0.73], "Al20": [8.89, 7.08, 4.88], "Al21": [1.87, 9.85, 3.3], "Al22": [3.37, 7.09, 2.07], "Al23": [8.21, 9.26, 1.19], "Al24": [4.04, 2.25, 9.88], "Al25": [7.39, 5.6, 9.56], "Al26": [3.21, 9.49, 5.88], "Al27": [6.65, 3.67, 0.79], "Al28": [2.37, 7.4, 9.91], "Al29": [8.36, 1.2, 10.35], "Al30": [5.61, 0.79, 7.33], "Mg31": [6.28, 5.41, 6.61], "Mg32": [3.41, 10.07, 0.82], "Mg33": [1.05, 0.64, 9.88], "Mg34": [7.96, 3.09, 7.39], "Mg35": [3.9, 9.6, 8.66], "Mg36": [5.98, 0.21, 10.63], "Mg37": [9.9, 3.89, 0.16], "Mg38": [1.71, 7.2, 4.77], "Mg39": [6.58, 9.02, 5.76], "Mg40": [1.33, 8.95, 7.93], "Mg41": [2.93, 4.34, 5.94], "Mg42": [3.59, 1.8, 4.21], "Mg43": [4.37, 4.91, 9.1], "Mg44": [9.98, 1.05, 2.37], "Mg45": [0.39, 7.25, 2.09], "O46": [5.7, 1.5, 4.0], "O47": [10.15, 7.26, 3.76], "O48": [1.33, 4.84, 7.26], "O49": [9.46, 6.09, 6.3], "O50": [1.82, 7.02, 0.8], "O51": [4.99, 0.96, 9.04], "O52": [2.54, 5.44, 9.72], "O53": [7.84, 9.97, 10.31], "O54": [6.24, 9.16, 3.88], "O55": [4.87, 9.74, 6.64], "O56": [8.09, 7.31, 9.12], "O57": [8.47, 1.66, 8.68], "O58": [9.7, 8.46, 0.71], "O59": [0.56, 7.33, 8.94], "O60": [0.38, 5.21, 1.72], "O61": [7.21, 9.8, 7.57], "O62": [4.3, 3.75, 4.61], "O63": [-0.16, 4.63, 9.3], "O64": [9.19, 4.47, 3.9], "O65": [2.23, 8.13, 3.03], "O66": [3.18, 5.26, 2.06], "O67": [3.04, 1.4, 0.02], "O68": [9.75, 0.51, 6.35], "O69": [9.53, 3.25, 6.27], "O70": [-0.35, 9.75, 8.82], "O71": [7.2, 2.04, 0.5], "O72": [3.58, 2.65, 2.39], "O73": [1.2, 8.77, 5.97], "O74": [4.86, 6.79, 2.92], "O75": [3.26, 3.12, 8.54], "O76": [2.59, 0.02, 7.49], "O77": [5.27, 10.39, 1.46], "O78": [1.7, 3.54, 0.2], "O79": [7.38, 6.5, 4.08], "O80": [0.81, 2.7, 2.74], "O81": [6.86, 1.73, 6.55], "O82": [6.26, 4.2, 2.49], "O83": [1.39, 5.01, 4.65], "O84": [1.92, 0.38, 2.01], "O85": [6.06, 7.38, 7.02], "O86": [0.24, 10.21, 3.8], "O87": [3.47, 7.71, 5.59], "O88": [10.11, 1.62, 0.37], "O89": [4.01, 7.94, 0.6], "O90": [4.95, 3.56, 10.54], "O91": [1.08, 2.06, 8.36], "O92": [7.18, 4.68, 8.12], "O93": [6.96, 7.98, 1.43], "O94": [2.16, 9.3, 9.86], "O95": [4.42, 1.91, 6.47], "O96": [6.82, 4.07, 5.32], "O97": [4.34, 5.33, 7.08], "O98": [3.04, -0.04, 4.55], "O99": [5.75, 6.18, 9.93], "O100": [3.27, 7.72, 8.31], "O101": [1.92, 2.39, 5.91], "O102": [8.03, 0.1, 2.45], "O103": [8.56, 8.67, 5.49], "O104": [8.01, 4.65, 0.22], "Cl105": [5.58, 8.85, 9.58]}}, "gap_in_hse06_ev": 5.15, "gap_in_r2scan_ev": 4.05, "levels": [{"charges": "+1/0", "above_valence_edge_in_hse06_ev": 5.0, "below_conduction_edge_in_hse06_ev": 0.15, "above_valence_edge_in_r2scan_ev": 4.07, "notes_on_hse06": ["Here a carrier lies mainly on the film's atoms beyond the defect's first neighbours at charge 0, in a trap that the film has anyway or that the defect made."]}, {"charges": "0/−1", "above_valence_edge_in_hse06_ev": 4.19, "below_conduction_edge_in_hse06_ev": 0.95, "above_valence_edge_in_r2scan_ev": 3.42, "notes_on_hse06": ["Here a carrier lies mainly on the film's atoms beyond the defect's first neighbours at charge 0 and −1, in a trap that the film has anyway or that the defect made."]}, {"charges": "+1/−1", "above_valence_edge_in_hse06_ev": 4.59, "below_conduction_edge_in_hse06_ev": 0.55, "above_valence_edge_in_r2scan_ev": 3.75, "notes_on_hse06": ["Here a carrier lies mainly on the film's atoms beyond the defect's first neighbours at charge −1, in a trap that the film has anyway or that the defect made."]}], "states_in_hse06": [{"charge": "+1", "unpaired_electrons": 0, "lowest_of_the_charges_tried_at_fermi_levels": "below 4.59 eV", "formation_energy_in_hse06_ev": 1.51, "formation_energy_in_r2scan_ev": 2.43, "correction_included_in_hse06_ev": 0.3, "bonds_of_the_added_Cl": "Al at 2.15, Mg at 2.35, Al at 2.36, Mg at 2.48 Å", "other_minima": [{"uncorrected_energy_over_this_in_hse06_ev": 0.24, "unpaired_electrons": 0}], "unpaired_electrons_tried_in_either_method": [0], "starts": {"HSE06": 2, "r²SCAN": 8}, "largest_force_ev_per_angstrom": 0.021, "relaxed_positions_of_atoms_that_moved_over_0.15_angstrom": {"Al6": [6.46, 7.66, 3.15], "Al9": [7.07, 8.11, 8.12], "Al15": [5.64, 7.32, 0.72], "Mg35": [3.75, 9.7, 8.61], "Mg36": [6.03, 0.47, 10.76], "O56": [8.23, 7.19, 9.07], "O61": [7.35, 9.7, 7.5], "O71": [7.33, 2.14, 0.54], "O74": [5.08, 6.94, 2.44], "O93": [7.14, 7.97, 1.51], "O99": [5.81, 6.02, 10.16]}}, {"charge": "0", "unpaired_electrons": 1, "carriers": "some trapped elsewhere in the film", "formation_energy_in_hse06_ev": 6.5, "formation_energy_in_r2scan_ev": 6.5, "bonds_of_the_added_Cl": "Al at 2.30, Mg at 2.36, Mg at 2.44 Å", "atoms_with_most_spin": [{"atom": "Al16", "spin": 0.41, "from_the_added_atom_angstrom": 6.7, "bonds": "O at 1.77, O at 1.88, O at 1.91, O at 1.93 Å"}], "other_minima": [{"uncorrected_energy_over_this_in_hse06_ev": 0.09, "unpaired_electrons": 1}], "unpaired_electrons_tried_in_either_method": [1], "starts": {"HSE06": 4, "r²SCAN": 15}, "largest_force_ev_per_angstrom": 0.02, "relaxed_positions_of_atoms_that_moved_over_0.15_angstrom": {"Al1": [0.16, 4.55, 5.95], "Al3": [1.99, 2.16, 1.53], "Al6": [6.52, 7.6, 3.05], "Al9": [7.67, 7.96, 7.37], "Al14": [10.01, 9.23, 5.04], "Al15": [5.64, 7.47, 0.57], "Al16": [7.51, 4.49, 3.64], "Al17": [0.35, 1.82, 6.66], "Al20": [8.95, 6.65, 4.83], "Al30": [5.48, 0.87, 7.34], "Mg31": [6.21, 5.29, 6.47], "Mg36": [6.06, 0.38, 10.67], "Mg37": [9.88, 3.99, 0.33], "Mg39": [6.25, 9.1, 5.68], "Mg44": [9.76, 1.18, 2.54], "O47": [10.13, 7.53, 3.89], "O49": [9.53, 5.97, 6.44], "O56": [8.31, 7.16, 8.86], "O60": [0.43, 5.29, 1.86], "O61": [7.31, 9.69, 7.33], "O64": [9.34, 4.85, 4.16], "O68": [9.74, 0.31, 6.27], "O71": [7.27, 2.14, 0.42], "O72": [3.42, 2.65, 2.45], "O74": [5.08, 7.03, 2.32], "O79": [7.38, 6.37, 3.97], "O82": [6.09, 4.22, 2.43], "O83": [1.49, 5.06, 4.76], "O85": [6.16, 7.29, 6.72], "O89": [3.95, 8.02, 0.44], "O93": [7.17, 7.99, 1.42], "O99": [5.76, 6.05, 10.09], "O103": [8.59, 8.22, 5.78], "Cl105": [5.79, 8.71, 9.42]}}, {"charge": "−1", "unpaired_electrons": 0, "carriers": "some trapped elsewhere in the film", "lowest_of_the_charges_tried_at_fermi_levels": "above 4.59 eV", "formation_energy_in_hse06_ev": 10.69, "formation_energy_in_r2scan_ev": 9.93, "correction_included_in_hse06_ev": 0.17, "bonds_of_the_added_Cl": "Al at 2.32, Al at 2.33, Mg at 2.43, Mg at 2.48 Å", "shortest_new_or_shortened_unbridged_contacts_between_the_films_cations": ["Al2–Al9 at 2.52 Å"], "trapped_pairs": [{"what": "a pair of electrons", "mainly_on": [{"atom": "Al9", "share": 0.29, "from_the_added_atom_angstrom": 2.3, "bonds": "O at 1.88, O at 1.91, O at 2.03, Cl at 2.33, Al at 2.52 Å"}, {"atom": "Al2", "share": 0.25, "from_the_added_atom_angstrom": 3.7, "bonds": "O at 1.80, O at 1.80, O at 1.89, Al at 2.52 Å"}, {"atom": "O56", "share": 0.11, "from_the_added_atom_angstrom": 3.5, "bonds": "Al at 1.75, Al at 1.88, Al at 1.91 Å"}]}], "other_minima": [{"uncorrected_energy_over_this_in_hse06_ev": 1.14, "unpaired_electrons": 2}], "unpaired_electrons_tried_in_either_method": [0, 2], "starts": {"HSE06": 2, "r²SCAN": 29}, "largest_force_ev_per_angstrom": 0.028, "relaxed_positions_of_atoms_that_moved_over_0.15_angstrom": {"Al1": [0.11, 4.66, 5.91], "Al2": [-0.75, 8.51, 9.7], "Al5": [10.01, 5.93, 8.05], "Al6": [6.48, 7.69, 3.11], "Al9": [7.53, 7.96, 8.08], "Al15": [5.68, 7.34, 0.65], "Al18": [4.31, 7.19, 6.96], "Al25": [7.28, 5.17, 9.52], "Mg31": [6.26, 5.33, 6.74], "Mg34": [7.84, 3.02, 7.33], "Mg42": [3.49, 1.83, 4.33], "Mg43": [4.49, 4.81, 9.08], "O53": [7.88, 10.13, 10.35], "O56": [8.2, 6.21, 8.46], "O70": [-0.18, 9.98, 8.83], "O74": [5.1, 6.97, 2.4], "O85": [6.22, 7.32, 6.89], "O90": [4.89, 3.46, 10.69], "O92": [6.55, 4.17, 8.28], "O93": [7.18, 7.98, 1.49], "O99": [5.83, 5.92, 10.22], "O104": [8.07, 4.43, 0.25], "Cl105": [5.78, 8.59, 9.48]}}]}